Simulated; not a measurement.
{"formula": "RuIrGa2", "space_group": "P4/mmm", "property": "optical response and colour of a metal", "method": {"name": "r²SCAN", "program": "dft", "known_error": "In our tests on 21 metals, its reflectance near 633 nm missed the measured one by 4 percentage points in the median, but by 19 to 28 in copper, TiN and AuAl₂, and in an earlier test by 38 in VN."}, "notes": ["The spectrum is that of independent particles, without local fields or spin–orbit coupling. The free electrons' damping isn't calculated, but taken as 0.1 eV. The transitions between bands are smeared by 0.1 eV, and their lifetimes, which would smooth peaks and dips, are left out.", "A reflectance is a flat surface's at normal incidence, and the colour is that of its mirror reflection in daylight. They and ε are means over polarisations. The film is free-standing and has that mean ε, and the sunlight is AM1.5G. The sphere is far smaller than the wavelength, and a value for a range is a mean over photon energy. The dip is the lowest clear local minimum from 390 to 750 nm, and its place is only rough.", "The lowest plasmon is taken as the first energy at which ε₁ rises through zero with an ε₂ under 2, or under 5 if that zero is sharp. The strongest peak of energy loss can lie far higher. Over 8 eV ε₁ often grazes zero, so the plasmon can be many eV wide, and another zero could have counted. Its energy hasn't been tested against measurement."], "values": {"unscreened_plasma_energy_of_free_electrons_eV": 6.52, "least_unscreened_plasma_energy_over_polarisations_eV": 6.44, "polarisation_of_plasmon_and_onset": "none, as they are those of the mean ε", "lowest_plasmon_eV": 19.7, "interband_onset_eV": null, "reflectance_percent": {"450 nm": 43, "550 nm": 40, "633 nm": 35, "650 nm": 34}, "permittivity_at_633_nm": {"ε1": 5.2, "ε2": 9.5}, "dip_in_reflectance": {"wavelength_nm": 680, "reflectance_percent": 33}, "interband_ε2": {"0.5 eV": 26, "0.75 eV": 11, "1 eV": 7.6, "1.25 eV": 6.6, "1.5 eV": 6.5, "2 eV": 9.5, "3 eV": 12, "5 eV": 7.0}, "colour_CIELAB": {"L*": 69, "a*": -2, "b*": -4, "C*": 5}, "sunlight_absorbed_by_an_opaque_piece_percent": 44, "daylight_through_a_10_nm_film_percent": 35, "width_of_hyperbolic_range_eV": 0.0, "absorption_of_a_small_sphere_in_water_um2_per_um3": {"400 to 700 nm": 15, "700 to 1350 nm": 11}, "mean_interband_ε2_from_800_to_2500_nm": 9.7}, "structure": {"cell": {"a": 4.249, "c": 3.014}, "sites": [["Ru", "1a", 0, 0, 0], ["Ir", "1c", 0.5, 0.5, 0], ["Ga", "2e", 0, 0.5, 0.5]], "relaxed_in": "r²SCAN", "starting_structure": "a calculated one from the Open Quantum Materials Database"}, "ground_state": {"method": "r²SCAN", "program": "dft", "energy_above_hull_meV_per_atom": 17, "magnetic_order": "none"}, "notes_on_the_results": {"notes": ["The free electrons' plasma energy is 6.52 eV (6.6 across c and 6.4 along c). The mean ε₁ first rises through zero at 1.68 eV, but with an ε₂ of 7.7 that is too damped to count as a plasmon. The lowest zero that is sharp, or has little loss, is the plasmon at 19.70 eV.", "Up to 8 eV, the mean ε₂ of the transitions between bands has local peaks of 14 at 2.7 eV and 15 at 3.7 eV. It is already over 1 at 0.3 eV, the lowest energy that is looked at, so no onset is given. A clear window, in which it stays under 1 just above the plasmon, is looked for only where the plasmon lies under 5 eV.", "At 633 nm, depending on the polarisation, it reflects 34% across c and 38% along c, a contrast of 4 points.", "Between 0.5 and 5 eV, a small sphere of it in water absorbs with its most prominent peak at 1.58 eV, where its cross-section for each volume is 22 μm² per μm³ and ε is −3.0 + 6.8i for the polarisation that absorbs most. By 5 eV that cross-section has risen further, to 55. The sphere's plasmon needs ε₁ near −3.5 and a small ε₂.", "From 4.21 eV to 4.75 eV, ε₁ is negative for one polarisation and positive for another. But to count as hyperbolic it has to be larger in size than ε₂ in both, and no such range is 0.05 eV wide. Within that stretch it comes nearest at 4.36 eV, where ε is 0.89 + 11i across c and −0.93 + 11i along c.", "The remaining notes are on the crystal's structure and ground state.", "The crystal lies 17 meV per atom above another structure of this formula, one from the Materials Project in space group Fm-3m."]}, "run_times": {"this_property": ["r²SCAN single point with independent-particle optics (4 atoms, 980 k-points, 490-point k-mesh for the optics, 58 bands, k·p interpolation between the k-points): 53 s on 4 vCPUs (Intel Xeon)."]}}